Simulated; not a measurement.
{"formula": "NH4Fe(SO4)2", "space_group": "R3", "property": "band gap", "method": {"name": "HSE06, without phonons or spin–orbit coupling", "program": "dft", "known_error": "In our tests on 44 magnetic insulators of 3d metals, HSE06 missed the measured gap, mostly an edge of absorption, by 0.7 eV on average, and was usually too wide."}, "notes": ["Whether the gap is direct is judged in the zone of the magnetic cell, which is twice as large as the crystal's primitive cell and folds its bands.", "Excitations within a partly filled d shell can absorb light far below this gap.", "The remaining notes are on the crystal's structure and ground state.", "r²SCAN+U+rVV10 can choose the wrong magnetic order, or give one to a crystal that really has none."], "structure": {"cell": {"a": 4.807, "c": 23.637}, "sites": [["N", "3a", 0, 0, 0], ["H", "3a", 0, 0, 0.0432], ["H", "9b", 0.0992, 0.5496, 0.6529], ["Fe", "3a", 0, 0, 0.4927], ["S", "3a", 0, 0, 0.2303], ["S", "3a", 0, 0, 0.7545], ["O", "3a", 0, 0, 0.2922], ["O", "3a", 0, 0, 0.6935], ["O", "9b", 0.0282, 0.6364, 0.8762], ["O", "9b", 0.0566, 0.3629, 0.4432]], "relaxed_in": "r²SCAN+U+rVV10 (U = 2.5 eV on Fe)", "starting_structure": "a calculated one from the Materials Project"}, "values": {"band_gap_eV": 3.74, "gap_type": "direct", "least_direct_gap_eV": 3.74, "sizes_of_the_largest_moments_within_atomic_spheres_μB": {"Fe": 4.12}}, "ground_state": {"method": "r²SCAN+U+rVV10", "program": "dft", "energy_above_hull_meV_per_atom": 0, "band_gap_eV": 2.63, "magnetic_order": "antiferromagnetic"}, "run_times": {"this_property": ["HSE06 single point with band energies (32 atoms, 32 k-points, bands at 4 k-points, spin-polarised): 1.7 min on 16 vCPUs (AMD EPYC)."]}}